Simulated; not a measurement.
{"formula": "Na2Ti2As2O", "space_group": "I4/mmm", "property": "sound speeds, the Debye temperature, and rough estimates of the thermal conductivity", "method": {"name": "Christoffel's equation for sound, starting from the crystal as relaxed in r²SCAN+D3", "program": "dft", "run_in": "r²SCAN+D3", "by_quantity": ["Debye temperature, longitudinal speed of sound, transverse speed of sound: r²SCAN+D3, from the elastic constants"], "in_general": "The elastic constants, from strained cells in the ground state's own method, give the speeds and the Debye temperature. Cahill's model gives the conductivity of a glass, and Slack's formula a rough one for the crystal, with no scattering calculated and the anharmonicity guessed from Poisson's ratio. In our test on 51 measured crystals, with r²SCAN's elastic constants, Slack's was typically off by a factor of 2.6, either way. The ground state's own program gives the stresses. Our own scripts fit the elastic constants to them, and apply the published formulas."}, "values": {"longitudinal_sound_speed_of_a_polycrystal_in_km/s": 5.59, "shear_sound_speed_of_a_polycrystal_in_km/s": 3.2, "Debye_mean_of_the_sound_speeds_in_km/s": 3.47, "highest_sound_speed_in_any_direction_in_km/s": 6.98, "lowest_sound_speed_in_any_direction_in_km/s": 2.62, "acoustic_impedance_of_a_polycrystal_in_MRayl": 23.3, "Debye_temperature_from_the_elastic_constants_in_K": 397, "least_lattice_thermal_conductivity_at_300_K_by_Cahill's_model_in_W/(m_K)": 0.88, "lattice_thermal_conductivity_at_300_K_by_Slack's_formula_in_W/(m_K)": 8.9}, "structure": {"cell": {"a": 4.045, "c": 15.002}, "sites": [["Na", "4e", 0, 0, 0.1816], ["Ti", "4c", 0, 0.5, 0], ["As", "4e", 0, 0, 0.3804], ["O", "2a", 0, 0, 0]], "relaxed_in": "r²SCAN+D3", "starting_structure": "a calculated one from the Materials Project"}, "notes_on_the_results": {"notes": ["Sound, from the elastic constants by the DFT code's r²SCAN+D3: in a polycrystal 5.59 km/s lengthwise and 3.20 in shear, from a bulk modulus of 73.0 GPa, a shear modulus of 42.7 GPa and a density of 4.16 g/cm³. Its acoustic impedance is 23.3 MRayl.", "The three waves' speeds in km/s are 6.32, 4.29 and 2.62 along a; 4.83, 2.62 and 2.62 along c. Over all directions they range from 2.62 to 6.98.", "Debye temperature: 397 K, from a mean speed of 3.47 km/s, which is over the single crystal's directions and weights the slowest waves most.", "Cahill's model gives 0.88 W/(m K) at 300 K for the conductivity that its lattice would have as a glass, which is roughly the least that it could have.", "Slack's formula gives 8.9 W/(m K) at 300 K, for 7 atoms in the primitive cell and a Grüneisen parameter of 1.53, which is only guessed from Poisson's ratio, 0.26. No scattering of phonons was calculated."]}, "run_times": {"this_calculation": ["r²SCAN+D3 relaxation in a fixed cell for the elastic constants, 9 runs (28 atoms, 6×6×6 k-mesh, spin-polarised): from 2.7 min (4 steps) to 11 min (8 steps) on 16 vCPUs, summing to 54 min."]}}